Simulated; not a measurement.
{"subject": "A step of wet etching: the Si–Si bond of Si(SiH₃)(OH)₂–SiH₃, attacked in water by H₂F₃⁻, with 3 further water molecules", "context": "The cluster is a free molecule that stands for one site of silicon, with no lattice to hold it. The etchant is met in concentrated HF. Clusters and etchants are crossed systematically, so this needn't be a workable etch, and one step's rate isn't a film's etch rate.", "cluster_smiles": "O[Si:1](O)([SiH3])[SiH3:2]", "etchant_smiles": "[F-:3].F.F", "numbered_atoms": "1 is the centre, 2 leaves it, and 3 or an atom like it attacks. Protons on N, O, S and halogens are free to move, so the names are of the starting forms.", "total_charge": -1, "method": {"search": "A learned potential (OrbMol-v2), with a correction for the solvent that we fitted to DFT, searched at random for the complexes, intermediates and saddles, with protons passing directly or by way of the other molecules. It kept only paths on which the named etchant breaks the named bond, though a water may bind the centre too, and which leave the cluster's other bonds whole. So an attack by another of the molecules, on another bond or on a capping group may be faster. Most of that search ran on a quicker network that we taught to copy the potential, which then refined the lowest. All structures are closed shells, so no path by way of radicals, or of the solid's own electrons and holes, was searched.", "structures_and_vibrations": "B3LYP-D4 in PySCF, in a C-PCM continuum of water with SMD's radii (but at least 2 Å for metals), then converged the lowest candidates, followed each saddle downhill to both its ends by relaxations in short steps, and gave the vibrations, by differences of its forces. Its basis is def2-SVP on H to F, and def2-TZVP on heavier atoms without the main groups' f functions, with diffuse functions on N, chalcogens and halogens. Every structure, vibration and energy here is from DFT or beyond. ", "energies": "Final energies are single points by PySCF, in the def2-TZVPD basis with density fitting, in SMD's continuum of water at 25 °C, with SMD18's radii for Br and I and at least 2 Å for each metal. Elements past Kr have def2's scalar-relativistic core potentials, and there is no other relativity, no spin–orbit coupling and no counterpoise correction. The second continuum is C-PCM, with 1.2 times the van der Waals radii (1.32 Å for H, and at least 2.4 Å for metals) and no surface tensions. The values in a vacuum are on the same structures. There most ions with two or more negative charges don't bind their last electrons, which only the basis holds in. CCSD(T) is a composite estimate of its basis limit in a vacuum, with ωB97M-V's solvation energy added: Hartree–Fock in quadruple zeta, MP2's correlation extrapolated from triple and quadruple zeta (both by PySCF), and Psi4's DLPNO-CCSD(T) less its local MP2 in triple zeta, with its normal cut-offs, but for a tight one on pairs and looser ones on triples. The bases are jun-cc-pV(n+d)Z for H, B to F and Al to Cl, cc-pwCVnZ for the d block, and aug-cc-pwCVnZ less its highest diffuse shell for the heavier p block, with core potentials from Cu on. The d block's outer cores and the heavier p block's d shells are correlated, and other cores are frozen. On 14 small reactions of ours, the local approximation was 0.014 eV (0.6% of their mean size) from canonical CCSD(T) on average, and at most 0.04 eV (3%), and bound every complex a little too weakly.", "charges_and_bond_orders": "Charges, Wiberg's bond orders (both in intrinsic atomic orbitals) and frontier levels are ωB97M-V's in SMD. Atoms are numbered by their lines in that point's own structure, and angles are in degrees.", "free_energies": "A free energy adds to each method's energy the zero-point and thermal terms of a rigid rotor and harmonic oscillator, with Grimme's free-rotor entropy for soft modes, at 1 mol/L. Each state is the lowest arrangement that was found for it, with no symmetry number or entropy of conformers, so values are for one bond. Changes of conformer and of hydrogen bonds, the moves of protons away from an intermediate's centre or within the reactants' and products' complexes, and a metal's uptake of water are all taken to be fast.", "barriers_and_rates": "The barrier is the largest rise in free energy along the path, from the separate reactants, their complex, or any intermediate that is reached before that rise's top. B3LYP-D4, with estimated thermal terms, judges which minima off the path are so reached. But where such a minimum seemed deep enough to raise the barrier, and its way in lay within about 30 kJ/mol of that top, ωB97M-V at 25 °C settles it for all methods. Every method's barrier is along the path that is lowest by ωB97M-V, which needn't be its own lowest. Rates are Eyring's, with no tunnelling or recrossing. The continuum is that of pure water at 25 °C at every temperature, which is a rough stand-in for a hot or concentrated bath, and its own entropy is counted in the energy. Bringing molecules together costs a gas's entropy here, so a barrier from the separate reactants probably grows too fast with temperature, by roughly 15 kJ/mol in 100 K, and these rates give no reliable activation energy."}, "known_errors": "These calculations missed their check against measurements, in every method. On 31 measured rates of molecules in water, ωB97M-V's barriers are 13 kJ/mol (17%) off on average, which is over a hundredfold in rate. It orders 49 of 53 clearly different pairs of molecules' rates rightly, but its differences are about as far off as the measured ones are large. Against 19 etch rates of Si, Ge and their compounds, each taken as one site's barrier, it's 27 kJ/mol (30%) off, and orders only 16 of 21 clear pairs rightly, so it doesn't predict selectivities. Its 22 activation energies are 30 kJ/mol (51%) too low on average. No molecule tested an oxidation, fluoride's attack on Si, or any bond of Si or Ge but Si–O, and nothing tested HfO₂, ZrO₂, a low-k film or any III–V compound but AlN. For Si–Si and Si–H bonds, ωB97M-V's barriers are 4 kJ/mol (5%) off on average against five etch rates of silicon, in baths with no oxidant. In our own tests, three new searches in place of the one, with an earlier and less thorough way of following them up, moved 102 barriers by 4 kJ/mol (6%) on average, 13 of them by over 10, and by at most 26. Converging and vibrating the structures again in a triple-zeta basis on every atom moved 21 smaller cases' barriers by 1.2 kJ/mol (1.4%) on average, and by at most 4. The forces leave out the grid's response. Adding it, on a finer grid, moved 34 structures' free energies by 0.3 kJ/mol on average (0.4% of a typical barrier), and by at most 3.", "separate_reactants": {"about": "The zero of every level is the cluster alone at 1 mol/L, and the etchant together with its waters at 1 mol/L, each in the continuum.", "cluster": {"centre": "Si2", "centre's_charge": 1.08, "centre's_neighbours": [{"atoms": "Si2–Si5", "group": "SiH₃, which leaves", "length_ang": 2.353, "bond_order": 0.93, "charge": 0.33}, {"atoms": "Si2–O1", "group": "OH", "length_ang": 1.664, "bond_order": 0.75, "charge": -0.91, "hydrogen_bonds_accepted": 0, "angle_from_the_leaving_atom": 111}, {"atoms": "Si2–O3", "group": "OH", "length_ang": 1.664, "bond_order": 0.75, "charge": -0.91, "hydrogen_bonds_accepted": 0, "angle_from_the_leaving_atom": 104}, {"atoms": "Si2–Si4", "group": "SiH₃", "length_ang": 2.353, "bond_order": 0.93, "charge": 0.33, "angle_from_the_leaving_atom": 115}], "highest_filled_eV": -9.265, "lowest_empty_eV": 0.773}, "etchant_with_its_waters": {"molecules": "HF₂⁻ + HF + 3 H₂O", "highest_filled_eV": -11.493}}, "mechanism": "associative: the centre takes a new group, and the bond breaks afterwards", "lowest_path_found": [{"point": "the reactants' complex", "molecules": "Si₃H₈O₂ + HF₂⁻ + HF + 3 H₂O", "free_energy_at_25_C_kJ_per_mol": {"ωB97M-V": 12.5, "PBE0-D3(BJ)": 7.9, "r²SCAN-D4": 1.7, "LC-ωPBE-D3(BJ)": 16.6, "ωB97M-V in C-PCM": 15.7}, "energy_without_thermal_terms_by_ωB97M-V_kJ_per_mol": -54.4, "centre": "Si2", "centre's_charge": 1.07, "centre's_neighbours": [{"atoms": "Si2–Si5", "group": "SiH₃, which leaves", "length_ang": 2.356, "bond_order": 0.93, "charge": 0.32}, {"atoms": "Si2–O1", "group": "OH", "length_ang": 1.664, "bond_order": 0.74, "charge": -0.89, "hydrogen_bonds_accepted": 1, "angle_from_the_leaving_atom": 104}, {"atoms": "Si2–O3", "group": "OH", "length_ang": 1.649, "bond_order": 0.79, "charge": -0.93, "hydrogen_bonds_accepted": 0, "angle_from_the_leaving_atom": 112}, {"atoms": "Si2–Si4", "group": "SiH₃", "length_ang": 2.355, "bond_order": 0.93, "charge": 0.33, "angle_from_the_leaving_atom": 113}]}, {"point": "saddle 1", "what": "Between the two ends of its descents, Si2–F7 forms, H21 moves from O9 to F8, H22 moves from F7 to O9 and H25 moves from O10 to F6.", "unstable_mode_per_cm": "97i", "that_mode_mostly_changes": ["F8–H21", "Si2–F7", "O9–H21", "F7–H22"], "free_energy_at_25_C_kJ_per_mol": {"ωB97M-V": 42.9, "PBE0-D3(BJ)": 48.8, "r²SCAN-D4": 35.1, "LC-ωPBE-D3(BJ)": 51.6, "ωB97M-V in C-PCM": 51.4}, "energy_without_thermal_terms_by_ωB97M-V_kJ_per_mol": -24.1, "centre": "Si2", "centre's_charge": 1.1, "centre's_neighbours": [{"atoms": "Si2–Si5", "group": "SiH₃, which leaves", "length_ang": 2.342, "bond_order": 0.92, "charge": 0.33}, {"atoms": "Si2–O1", "group": "OH", "length_ang": 1.719, "bond_order": 0.64, "charge": -0.94, "hydrogen_bonds_accepted": 0, "angle_from_the_leaving_atom": 97}, {"atoms": "Si2–O3", "group": "OH", "length_ang": 1.692, "bond_order": 0.69, "charge": -0.87, "hydrogen_bonds_accepted": 1, "angle_from_the_leaving_atom": 119}, {"atoms": "Si2–Si4", "group": "SiH₃", "length_ang": 2.346, "bond_order": 0.92, "charge": 0.32, "angle_from_the_leaving_atom": 120}, {"atoms": "Si2–F7", "group": "F", "length_ang": 2.116, "bond_order": 0.23, "charge": -0.67, "hydrogen_bonds_accepted": 1, "angle_from_the_leaving_atom": 78}], "other_changing_bonds": [{"atoms": "F6–H25", "length_ang": 1.065, "bond_order": 0.49}, {"atoms": "F7–H22", "length_ang": 1.482, "bond_order": 0.17}, {"atoms": "F8–H21", "length_ang": 1.187, "bond_order": 0.37}, {"atoms": "O9–H21", "length_ang": 1.166, "bond_order": 0.47}, {"atoms": "O9–H22", "length_ang": 1.021, "bond_order": 0.66}, {"atoms": "O10–H25", "length_ang": 1.314, "bond_order": 0.33}]}, {"point": "intermediate 1", "what": "an adduct", "molecules": "Si₃H₈O₂F⁻ + 2 HF + 3 H₂O", "free_energy_at_25_C_kJ_per_mol": {"ωB97M-V": 30.2, "PBE0-D3(BJ)": 32.6, "r²SCAN-D4": 22.3, "LC-ωPBE-D3(BJ)": 36.9, "ωB97M-V in C-PCM": 34.3}, "energy_without_thermal_terms_by_ωB97M-V_kJ_per_mol": -36.8, "centre": "Si2", "centre's_charge": 1.15, "centre's_neighbours": [{"atoms": "Si2–Si5", "group": "SiH₃, which leaves", "length_ang": 2.356, "bond_order": 0.9, "charge": 0.3}, {"atoms": "Si2–O1", "group": "OH", "length_ang": 1.783, "bond_order": 0.55, "charge": -0.89, "hydrogen_bonds_accepted": 1, "angle_from_the_leaving_atom": 93}, {"atoms": "Si2–O3", "group": "OH", "length_ang": 1.715, "bond_order": 0.65, "charge": -0.86, "hydrogen_bonds_accepted": 1, "angle_from_the_leaving_atom": 121}, {"atoms": "Si2–Si4", "group": "SiH₃", "length_ang": 2.36, "bond_order": 0.9, "charge": 0.29, "angle_from_the_leaving_atom": 121}, {"atoms": "Si2–F8", "group": "F", "length_ang": 1.819, "bond_order": 0.39, "charge": -0.68, "hydrogen_bonds_accepted": 0, "angle_from_the_leaving_atom": 85}], "imaginary_modes_counted_as_real_per_cm": ["13i"]}, {"point": "saddle 2", "what": "Between the two ends of its descents, Si2–Si5 breaks, H13 moves from O3 to Si5, H25 moves from F6 to O10, H26 moves from O11 to O3 and H27 moves from F7 to O11.", "unstable_mode_per_cm": "42i", "that_mode_mostly_changes": ["Si2–Si5"], "free_energy_at_25_C_kJ_per_mol": {"ωB97M-V": 48.4, "PBE0-D3(BJ)": 54.1, "r²SCAN-D4": 44.5, "LC-ωPBE-D3(BJ)": 72.3, "ωB97M-V in C-PCM": 51.4}, "energy_without_thermal_terms_by_ωB97M-V_kJ_per_mol": -11.5, "centre": "Si2", "centre's_charge": 1.56, "centre's_neighbours": [{"atoms": "Si2–Si5", "group": "SiH₃, which leaves", "length_ang": 3.532, "bond_order": 0.07, "charge": -0.29}, {"atoms": "Si2–O1", "group": "OH", "length_ang": 1.654, "bond_order": 0.72, "charge": -0.87, "hydrogen_bonds_accepted": 1, "angle_from_the_leaving_atom": 79}, {"atoms": "Si2–O3", "group": "OH", "length_ang": 1.649, "bond_order": 0.73, "charge": -0.89, "hydrogen_bonds_accepted": 1, "angle_from_the_leaving_atom": 68}, {"atoms": "Si2–Si4", "group": "SiH₃", "length_ang": 2.338, "bond_order": 0.92, "charge": 0.32, "angle_from_the_leaving_atom": 78}, {"atoms": "Si2–F8", "group": "F", "length_ang": 1.62, "bond_order": 0.62, "charge": -0.58, "hydrogen_bonds_accepted": 0, "angle_from_the_leaving_atom": 170}], "other_changing_bonds": [{"atoms": "F6–H25", "length_ang": 1.045, "bond_order": 0.51}, {"atoms": "F7–H27", "length_ang": 1.083, "bond_order": 0.47}, {"atoms": "O10–H25", "length_ang": 1.346, "bond_order": 0.31}, {"atoms": "O11–H27", "length_ang": 1.283, "bond_order": 0.36}]}, {"point": "the products' complex", "molecules": "Si₂H₅O₂F + HF₂⁻ + SiH₄ + 3 H₂O", "free_energy_at_25_C_kJ_per_mol": {"ωB97M-V": -121.4, "PBE0-D3(BJ)": -95.1, "r²SCAN-D4": -114.8, "LC-ωPBE-D3(BJ)": -100.7, "ωB97M-V in C-PCM": -118.5}, "energy_without_thermal_terms_by_ωB97M-V_kJ_per_mol": -176.6, "centre": "Si2", "centre's_charge": 1.56, "centre's_neighbours": [{"atoms": "Si2–Si5", "group": "SiH₄, which leaves", "length_ang": 4.105, "bond_order": 0, "charge": 0.57}, {"atoms": "Si2–O1", "group": "OH", "length_ang": 1.622, "bond_order": 0.81, "charge": -0.93, "hydrogen_bonds_accepted": 0}, {"atoms": "Si2–O3", "group": "OH", "length_ang": 1.626, "bond_order": 0.81, "charge": -0.94, "hydrogen_bonds_accepted": 0}, {"atoms": "Si2–Si4", "group": "SiH₃", "length_ang": 2.335, "bond_order": 0.93, "charge": 0.32}, {"atoms": "Si2–F6", "group": "F", "length_ang": 1.639, "bond_order": 0.59, "charge": -0.6, "hydrogen_bonds_accepted": 0}]}], "barrier": {"at_25_C_kJ_per_mol": {"ωB97M-V": 48.4, "PBE0-D3(BJ)": 54.1, "r²SCAN-D4": 44.5, "LC-ωPBE-D3(BJ)": 72.3, "ωB97M-V in C-PCM": 51.4}, "range_over_the_methods_kJ_per_mol": 27.8, "that_range_as_percent_of_ωB97M-V's_barrier": 57, "by_ωB97M-V_it_runs": "from the separate reactants to saddle 2", "its_parts_by_ωB97M-V_kJ_per_mol": {"energy_in_a_vacuum": -86.3, "the_continuum": 74.8, "zero_point_energy": 4.6, "thermal_enthalpy": -1.1, "minus_T_times_entropy": 56.4}, "the_same_rise_by_the_structures'_B3LYP-D4_kJ_per_mol": 71.3}, "rates": [{"celsius": 25, "barrier_by_ωB97M-V_kJ_per_mol": 48.4, "log10_of_the_rate_per_second_with_1_mol_per_L_of_etchant": {"ωB97M-V": 4.3, "PBE0-D3(BJ)": 3.3, "r²SCAN-D4": 5.0, "LC-ωPBE-D3(BJ)": 0.1, "ωB97M-V in C-PCM": 3.8}, "log10_of_the_dilute_rate_constant_from_the_separate_reactants_by_ωB97M-V_L_per_mol_s": 4.3}, {"celsius": 80, "barrier_by_ωB97M-V_kJ_per_mol": 59.1, "log10_of_the_rate_per_second_with_1_mol_per_L_of_etchant": {"ωB97M-V": 4.1, "PBE0-D3(BJ)": 3.3, "r²SCAN-D4": 4.7, "LC-ωPBE-D3(BJ)": 0.6, "ωB97M-V in C-PCM": 3.6}}], "another_path": {"mechanism": "associative: the centre takes a new group, and the bond breaks afterwards", "points": ["the reactants' complex", "saddle 1", "intermediate 1", {"point": "saddle 3", "what": "Between the two ends of its descents, Si2–Si5 breaks.", "unstable_mode_per_cm": "67i", "that_mode_mostly_changes": ["Si2–Si5"], "free_energy_at_25_C_kJ_per_mol": {"ωB97M-V": 59.0, "PBE0-D3(BJ)": 61.5, "r²SCAN-D4": 54.2, "LC-ωPBE-D3(BJ)": 81.0, "ωB97M-V in C-PCM": 65.6}, "energy_without_thermal_terms_by_ωB97M-V_kJ_per_mol": -7.7, "centre": "Si2", "centre's_charge": 1.48, "centre's_neighbours": [{"atoms": "Si2–Si5", "group": "SiH₃, which leaves", "length_ang": 3.255, "bond_order": 0.22, "charge": -0.23}, {"atoms": "Si2–O1", "group": "OH", "length_ang": 1.652, "bond_order": 0.73, "charge": -0.88, "hydrogen_bonds_accepted": 1, "angle_from_the_leaving_atom": 88}, {"atoms": "Si2–O3", "group": "OH", "length_ang": 1.669, "bond_order": 0.71, "charge": -0.88, "hydrogen_bonds_accepted": 1, "angle_from_the_leaving_atom": 80}, {"atoms": "Si2–Si4", "group": "SiH₃", "length_ang": 2.322, "bond_order": 0.93, "charge": 0.32, "angle_from_the_leaving_atom": 74}, {"atoms": "Si2–F6", "group": "F", "length_ang": 1.653, "bond_order": 0.56, "charge": -0.62, "hydrogen_bonds_accepted": 0, "angle_from_the_leaving_atom": 174}]}, {"point": "intermediate 2", "what": "an intermediate with the bond broken and a new group on the centre", "molecules": "Si₂H₅O₂F + SiH₃⁻ + 2 HF + 3 H₂O", "free_energy_at_25_C_kJ_per_mol": {"ωB97M-V": 38.6, "PBE0-D3(BJ)": 41.5, "r²SCAN-D4": 28.7, "LC-ωPBE-D3(BJ)": 60.7, "ωB97M-V in C-PCM": 40.6}, "energy_without_thermal_terms_by_ωB97M-V_kJ_per_mol": -16.7, "centre": "Si2", "centre's_charge": 1.59, "centre's_neighbours": [{"atoms": "Si2–Si5", "group": "SiH₃, which leaves", "length_ang": 4.075, "bond_order": 0, "charge": -0.2}, {"atoms": "Si2–O1", "group": "OH", "length_ang": 1.621, "bond_order": 0.81, "charge": -0.91, "hydrogen_bonds_accepted": 1, "angle_from_the_leaving_atom": 45}, {"atoms": "Si2–O3", "group": "OH", "length_ang": 1.653, "bond_order": 0.72, "charge": -0.88, "hydrogen_bonds_accepted": 1, "angle_from_the_leaving_atom": 112}, {"atoms": "Si2–Si4", "group": "SiH₃", "length_ang": 2.34, "bond_order": 0.91, "charge": 0.3, "angle_from_the_leaving_atom": 72}, {"atoms": "Si2–F8", "group": "F", "length_ang": 1.627, "bond_order": 0.61, "charge": -0.59, "hydrogen_bonds_accepted": 0, "angle_from_the_leaving_atom": 139}]}, {"point": "saddle 4", "what": "Between the two ends of its descents, H12 moves from O1 to Si5.", "unstable_mode_per_cm": "880i", "that_mode_mostly_changes": ["O1–H12", "Si5–H12"], "free_energy_at_25_C_kJ_per_mol": {"ωB97M-V": 46.1, "PBE0-D3(BJ)": 47.4, "r²SCAN-D4": 30.5, "LC-ωPBE-D3(BJ)": 67.9, "ωB97M-V in C-PCM": 55.3}, "energy_without_thermal_terms_by_ωB97M-V_kJ_per_mol": 1.4, "centre": "Si2", "centre's_charge": 1.54, "centre's_neighbours": [{"atoms": "Si2–Si5", "group": "SiH₃, which leaves", "length_ang": 4.195, "bond_order": 0, "charge": -0.07}, {"atoms": "Si2–O1", "group": "OH", "length_ang": 1.598, "bond_order": 0.92, "charge": -0.99, "hydrogen_bonds_accepted": 0, "angle_from_the_leaving_atom": 37}, {"atoms": "Si2–O3", "group": "OH", "length_ang": 1.655, "bond_order": 0.72, "charge": -0.9, "hydrogen_bonds_accepted": 1, "angle_from_the_leaving_atom": 90}, {"atoms": "Si2–Si4", "group": "SiH₃", "length_ang": 2.341, "bond_order": 0.92, "charge": 0.31, "angle_from_the_leaving_atom": 150}, {"atoms": "Si2–F6", "group": "F", "length_ang": 1.652, "bond_order": 0.56, "charge": -0.59, "hydrogen_bonds_accepted": 1, "angle_from_the_leaving_atom": 86}], "other_changing_bonds": [{"atoms": "O1–H12", "length_ang": 1.168, "bond_order": 0.46}, {"atoms": "Si5–H12", "length_ang": 1.91, "bond_order": 0.46}]}, "the products' complex"], "barrier_at_25_C_kJ_per_mol": {"ωB97M-V": 59.0, "PBE0-D3(BJ)": 61.5, "r²SCAN-D4": 54.2, "LC-ωPBE-D3(BJ)": 81.0, "ωB97M-V in C-PCM": 65.6}}, "ways_into_side_wells": [{"from": "the reactants' complex", "to": "an adduct", "point": "saddle 5", "what": "Between the two ends of its descents, Si2–F8 forms, H12 moves from O10 to O1, H13 moves from F8 to O3 and H21 moves from F6 to F7.", "unstable_mode_per_cm": "104i", "that_mode_mostly_changes": ["Si2–F8", "F8–H13"], "free_energy_at_25_C_kJ_per_mol": {"ωB97M-V": 79.6, "PBE0-D3(BJ)": 79.4, "r²SCAN-D4": 71.3, "LC-ωPBE-D3(BJ)": 82.3, "ωB97M-V in C-PCM": 85.7}, "energy_without_thermal_terms_by_ωB97M-V_kJ_per_mol": 10.5, "centre": "Si2", "centre's_charge": 1.07, "centre's_neighbours": [{"atoms": "Si2–Si5", "group": "SiH₃, which leaves", "length_ang": 2.345, "bond_order": 0.93, "charge": 0.34}, {"atoms": "Si2–O1", "group": "OH", "length_ang": 1.684, "bond_order": 0.71, "charge": -0.87, "hydrogen_bonds_accepted": 1, "angle_from_the_leaving_atom": 106}, {"atoms": "Si2–O3", "group": "OH", "length_ang": 1.681, "bond_order": 0.69, "charge": -0.91, "hydrogen_bonds_accepted": 1, "angle_from_the_leaving_atom": 111}, {"atoms": "Si2–Si4", "group": "SiH₃", "length_ang": 2.348, "bond_order": 0.93, "charge": 0.35, "angle_from_the_leaving_atom": 115}, {"atoms": "Si2–F8", "group": "F", "length_ang": 2.578, "bond_order": 0.09, "charge": -0.8, "hydrogen_bonds_accepted": 1, "angle_from_the_leaving_atom": 77}], "other_changing_bonds": [{"atoms": "O1–H12", "length_ang": 1.568, "bond_order": 0.17}, {"atoms": "F6–H21", "length_ang": 1.06, "bond_order": 0.49}, {"atoms": "F7–H21", "length_ang": 1.246, "bond_order": 0.32}, {"atoms": "F8–H13", "length_ang": 1.613, "bond_order": 0.12}, {"atoms": "O10–H12", "length_ang": 1.022, "bond_order": 0.66}]}], "net_reaction": {"about": "That bond's reaction with the neutral reagent, between separate molecules in the continuum with no explicit water, each at 1 mol/L but for water, which is pure. Against eight measured equilibria, ωB97M-V's net reactions are 28 kJ/mol (109%) too favourable for the four in which HF replaces a borate's OH, and 6 (47%) off on average for the rest. Against the NBS tables (Wagman et al., J. Phys. Chem. Ref. Data 11, Suppl. 2, 1982), ωB97M-V in SMD hydrates a lone HF 14 kJ/mol (43%) too weakly, and a water 4 kJ/mol (16%) too strongly, which by itself makes the side with HF too high.", "smiles": "F + O[Si](O)([SiH3])[SiH3] >> O[Si](O)(F)[SiH3] + [SiH4]", "free_energy_at_25_C_kJ_per_mol": {"ωB97M-V": -163.4, "PBE0-D3(BJ)": -140.1, "r²SCAN-D4": -158.7, "LC-ωPBE-D3(BJ)": -147.7, "CCSD(T)": -158.3, "ωB97M-V in C-PCM": -165.0}, "energy_without_thermal_terms_by_ωB97M-V_kJ_per_mol": -156.4}, "other_saddles_or_held_points": {"about": "These are the structures' own B3LYP-D4 energies, with no thermal terms, above the reactants' complex. None is on the paths above.", "list": [{"between": ["intermediate 2", "an adduct"], "is_a_saddle": true, "energy_kJ_per_mol": 80.9, "changing_bonds_ang": ["O–H 1.51", "Si–Si 3.06", "F–H 1.06", "F–H 1.25", "O–H 1.03"]}]}, "starts_in_the_search": 8800, "series": ["Si–SiH₃, with OH or SiH₃ on the centre, in which what changes is the number of SiH₃ groups on the centre", "Si(SiH₃)–SiH₃, with H or OH on the centre, in which what changes is the number of OH groups on the centre", "Si(SiH₃)–SiH₃, with OH or F on the centre, in which what changes is the number of F groups on the centre", "M(OH)₂ with two M′H₃ groups, one of which leaves, in which what changes is the elements M and M′", "Si(SiH₃)(OH)₂–SiH₃ with each etchant"], "structures_ang": {"the separate cluster": ["O -1.272 -1.494 0.429", "Si -0.250 -0.180 0.429", "O -0.117 0.490 1.946", "Si -1.259 1.321 -1.077", "Si 1.951 -0.820 -0.104", "H -1.014 -2.288 0.924", "H -0.899 0.903 2.347", "H -2.605 1.724 -0.587", "H -0.422 2.542 -1.217", "H -1.409 0.693 -2.417", "H 2.867 0.349 -0.034", "H 1.998 -1.378 -1.482", "H 2.433 -1.861 0.844"], "the reactants' complex": ["O 0.763 1.120 -0.055", "Si 0.907 0.140 1.282", "O -0.457 -0.750 1.540", "Si 1.157 1.452 3.222", "Si 2.777 -1.216 0.820", "F -2.267 0.942 -2.338", "F 0.296 -2.244 -2.500", "F -3.410 -0.815 -1.368", "O -1.418 2.599 -0.423", "O 0.234 0.142 -2.545", "O -1.416 -2.384 -0.337", "H -0.028 1.732 -0.104", "H -0.780 -1.379 0.831", "H 2.374 2.303 3.121", "H 1.290 0.599 4.435", "H -0.020 2.346 3.409", "H 3.994 -0.384 0.618", "H 2.562 -2.032 -0.405", "H 3.035 -2.140 1.957", "H -2.039 2.565 0.320", "H -2.900 -0.007 -1.817", "H -1.819 2.026 -1.123", "H 0.277 -1.195 -2.530", "H -0.718 0.429 -2.556", "H 0.562 0.466 -1.669", "H -0.784 -2.439 -1.084", "H -2.174 -1.876 -0.700"], "saddle 1": ["O -1.792 -0.973 2.307", "Si -0.735 -1.195 0.969", "O -1.082 0.264 0.185", "Si -1.610 -3.079 -0.122", "Si 1.246 -1.368 2.207", "F -0.711 3.789 -1.127", "F 0.708 -1.493 -0.550", "F 2.530 2.035 0.053", "O 1.873 0.466 -1.571", "O 0.096 2.624 0.783", "O -0.463 1.407 -2.438", "H -2.733 -0.879 2.092", "H -0.829 0.342 -0.753", "H -2.930 -3.524 0.420", "H -1.810 -2.831 -1.578", "H -0.691 -4.247 0.003", "H 1.067 -1.163 3.676", "H 1.841 -2.724 2.042", "H 2.269 -0.384 1.760", "H -0.357 1.743 0.698", "H 2.218 1.228 -0.760", "H 1.471 -0.356 -1.118", "H 1.084 0.878 -2.022", "H 1.055 2.433 0.587", "H -0.349 3.301 -0.252", "H -0.619 2.326 -2.128", "H -0.747 1.379 -3.364"], "intermediate 1": ["O -1.302 0.633 0.559", "Si -0.711 -0.937 1.164", "O 0.739 -0.223 1.738", "Si -2.425 -1.260 2.753", "Si -0.814 -1.926 -0.972", "F 0.421 1.065 -3.302", "F 1.471 3.339 -0.228", "F -0.059 -2.547 1.701", "O 2.542 -0.070 -2.085", "O -0.580 2.149 -1.453", "O 2.397 1.227 0.256", "H -1.448 1.300 1.248", "H 1.304 -0.871 2.188", "H -3.369 -2.326 2.302", "H -1.896 -1.711 4.075", "H -3.262 -0.051 3.020", "H -1.644 -3.166 -0.926", "H 0.543 -2.360 -1.423", "H -1.379 -1.084 -2.065", "H 1.776 0.287 -2.593", "H 0.129 2.700 -1.041", "H 2.337 -1.009 -1.955", "H 2.472 0.727 -0.607", "H -0.855 1.507 -0.724", "H -0.050 1.543 -2.456", "H 1.750 0.705 0.815", "H 1.914 2.358 0.011"], "saddle 2": ["O -1.179 -0.834 -0.613", "Si 0.298 -1.286 -0.020", "O 0.893 -0.239 1.106", "Si 0.380 -3.538 0.602", "Si -1.648 -1.294 2.928", "F 0.451 1.672 -3.472", "F -0.790 3.292 -0.021", "F 1.253 -1.014 -1.299", "O 2.582 2.265 -1.877", "O -1.399 1.563 -1.962", "O 1.334 2.383 0.487", "H -1.936 -0.948 -0.009", "H 0.344 -0.379 1.937", "H 0.847 -4.370 -0.540", "H 1.316 -3.711 1.740", "H -0.978 -3.990 0.994", "H -2.754 -1.404 1.872", "H -2.379 -0.338 3.862", "H -1.957 -2.589 3.665", "H 1.870 2.017 -2.509", "H -1.247 2.236 -1.253", "H 3.219 1.536 -1.915", "H 1.840 2.333 -0.375", "H -1.376 0.692 -1.499", "H -0.360 1.617 -2.814", "H 1.193 1.441 0.761", "H 0.183 2.885 0.225"], "the products' complex": ["O 1.486 -0.426 -0.747", "Si 0.946 -1.877 -0.264", "O -0.342 -1.852 0.728", "Si 2.679 -3.066 0.755", "Si 1.471 1.479 2.041", "F 0.488 -2.690 -1.611", "F -2.876 1.412 1.043", "F -2.567 -0.687 0.123", "O -1.162 3.119 -0.209", "O -2.111 -0.434 -2.487", "O -0.041 1.309 -1.978", "H -2.369 -0.555 -1.541", "H -1.195 -1.388 0.494", "H 2.255 -4.466 1.015", "H 3.873 -3.087 -0.128", "H 3.049 -2.431 2.046", "H 2.003 2.236 0.884", "H 1.497 2.358 3.240", "H 2.319 0.292 2.302", "H -2.739 0.455 0.631", "H -1.806 2.554 0.273", "H -1.704 3.773 -0.676", "H 0.077 1.059 1.784", "H -0.810 0.747 -2.244", "H -2.896 -0.069 -2.921", "H 0.894 0.258 -1.197", "H -0.420 1.977 -1.358"], "saddle 3": ["O -0.622 -0.363 -0.934", "Si -0.380 -1.649 0.074", "O 1.178 -1.747 0.664", "Si -2.169 -2.378 1.362", "Si -0.574 0.438 2.564", "F -0.187 -2.813 -1.083", "F 1.677 2.737 -2.305", "F -0.011 3.798 -1.136", "O 3.126 -0.993 -1.171", "O 1.360 0.326 -2.500", "O -1.803 1.915 -0.347", "H 0.545 0.084 -1.949", "H 1.293 -1.175 1.443", "H -2.895 -3.531 0.741", "H -1.674 -2.828 2.687", "H -3.152 -1.280 1.540", "H -1.666 1.486 2.348", "H -0.919 0.100 4.007", "H 0.568 1.409 2.841", "H 0.761 3.323 -1.667", "H 3.482 -1.767 -1.636", "H 2.527 -1.356 -0.476", "H -1.070 0.488 -0.640", "H 1.511 1.357 -2.412", "H 2.135 -0.168 -2.047", "H -1.864 1.952 0.626", "H -1.176 2.631 -0.595"], "intermediate 2": ["O -1.155 -0.661 -0.221", "Si -1.134 -1.321 1.260", "O -0.613 -0.153 2.307", "Si 0.101 -3.301 1.429", "Si 1.268 -1.575 -2.022", "F -0.210 2.405 -2.599", "F -1.391 3.431 0.963", "F -2.678 -1.631 1.669", "O 1.844 1.860 -0.851", "O -1.955 1.775 -1.091", "O 0.561 2.185 1.483", "H -0.373 -0.978 -0.883", "H -0.537 -0.346 3.255", "H -0.113 -3.900 2.774", "H -0.334 -4.269 0.391", "H 1.543 -2.998 1.258", "H 1.302 -1.424 -3.534", "H 1.879 -2.962 -1.915", "H 2.532 -0.772 -1.708", "H 1.173 2.081 -1.533", "H -1.871 2.394 -0.328", "H 2.082 0.934 -1.040", "H 1.054 2.017 0.629", "H -1.709 0.881 -0.734", "H -0.986 2.128 -1.954", "H 0.223 1.310 1.789", "H -0.502 2.891 1.207"], "saddle 4": ["O 1.369 -0.692 2.177", "Si 1.235 -1.121 0.643", "O -0.352 -1.149 0.174", "Si 2.345 -3.119 0.137", "Si 0.383 1.985 3.331", "F 1.919 0.046 -0.304", "F -2.836 1.280 -2.071", "F -0.925 -2.257 -2.177", "O 0.616 2.648 -0.225", "O -1.654 1.244 -0.038", "O -1.965 -0.643 -3.606", "H 0.981 0.319 2.614", "H -0.572 -1.570 -0.692", "H 2.209 -3.460 -1.304", "H 3.790 -2.994 0.463", "H 1.770 -4.228 0.943", "H -1.106 2.229 3.461", "H 0.850 2.461 4.692", "H 0.760 3.211 2.509", "H -2.274 1.264 -1.113", "H -1.389 -1.568 -2.803", "H 0.789 2.957 0.684", "H 1.231 1.902 -0.347", "H -0.855 1.841 -0.114", "H -1.265 0.341 0.092", "H -2.330 0.098 -3.048", "H -2.723 -1.025 -4.077"], "saddle 5": ["O -0.717 0.298 0.439", "Si 0.550 1.130 -0.296", "O 1.427 -0.073 -1.077", "Si -0.326 2.679 -1.828", "Si 1.799 2.058 1.458", "F -3.237 -2.967 -0.440", "F -1.835 -3.531 1.301", "F 2.649 2.024 -1.495", "O -2.703 -0.422 -1.169", "O -0.135 -1.827 1.790", "O 2.018 -2.231 0.446", "H -0.421 -0.969 1.313", "H 2.170 0.485 -1.457", "H 0.005 2.296 -3.226", "H 0.210 4.042 -1.571", "H -1.813 2.774 -1.738", "H 1.118 1.905 2.777", "H 3.124 1.388 1.571", "H 2.025 3.513 1.254", "H -1.489 0.042 -0.146", "H -2.596 -3.234 0.360", "H -3.503 0.112 -1.048", "H -2.961 -1.340 -0.924", "H -0.846 -2.555 1.584", "H 0.744 -2.086 1.328", "H 2.829 -2.067 0.952", "H 1.914 -1.446 -0.156"]}, "run_times": ["search by a learned potential (OrbMol-v2) plus a model of solvation (27 atoms): 906 s on 32 vCPUs (Intel Xeon).", "convergence of saddles, with the descents to their ends, by B3LYP-D4 in C-PCM water, in PySCF, 7 runs (27 atoms): 504 to 1,242 s each on 8 vCPUs (AMD EPYC, Intel Xeon).", "relaxation of the lowest candidates by B3LYP-D4 in C-PCM water, in PySCF, 5 runs (27 atoms): 317 to 948 s each on 8 vCPUs (AMD EPYC, Intel Xeon).", "vibrations by B3LYP-D4 in C-PCM water, in PySCF, 10 runs (27 atoms): 703 to 1,162 s each on 16 vCPUs (AMD EPYC, Intel Xeon).", "def2-TZVPD single points in PySCF, in four functionals in SMD water, and in ωB97M-V also in C-PCM and a vacuum, 18 runs (2 to 27 atoms): 11 to 1,345 s each on 4 vCPUs (AMD EPYC, Intel Xeon).", "search by a learned potential (OrbMol-v2) plus a model of solvation, 3 runs (13 to 14 atoms): 25 to 416 s each on 16 vCPUs (AMD EPYC).", "relaxation of the lowest candidates by B3LYP-D4 in C-PCM water, in PySCF, 9 runs (2 to 14 atoms): 12 to 152 s each on 4 vCPUs (AMD EPYC).", "vibrations by B3LYP-D4 in C-PCM water, in PySCF, 6 runs (2 to 14 atoms): 7 to 368 s each on 4 vCPUs (AMD EPYC).", "search by a learned potential (OrbMol-v2) plus a model of solvation, 3 runs (2 to 10 atoms): 11 to 263 s each on 4 vCPUs (AMD EPYC)."]}